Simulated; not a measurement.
{"formula": "SiC", "crystal": "3C-SiC", "space_group": "F-43m", "property": "how much a point defect lowers the lattice thermal conductivity", "of": {"defect": "Sn on C's site", "site": "4c (0.25, 0.25, 0.25)", "charge": 1, "unpaired_electrons": 1, "masses_amu": {"Sn": 118.7, "C": 12.0}, "1e20_per_cm3_as_percent_of_the_atoms": 0.1}, "method": {"programs": "VASP 6.6.1, with our own scripts for the relaxations and force constants", "steps": ["The defect's spin and starting structure were taken from a separate search of ours in VASP, among several structures. By that search's energies in r²SCAN, set against HSE06's band edges, this is its stable charge for Fermi levels from 0.68 to 1.12 eV above the valence-band top, in a gap of 2.23 eV.", "The aim was to relax it in r²SCAN in supercells of 64 and 216 sites, and in HSE06 and PBEsol in 64, in a uniform background charge, and to take its force constants from moving the nearby atoms by ±0.02 Å, for its scattering of phonons. The runs have a cutoff of 420 eV and one k-point, away from Γ, but for r²SCAN's relaxation in the small supercell, which has 4 symmetric ones."], "sites_in_the_supercells": {"small": 64, "large": 216}}, "no_result": "Relaxed in r²SCAN, in the small supercell with 4 symmetric k-points, its highest filled level lies only 0.10 eV below the lowest empty one of that spin. Its vibrations would then mix those levels, which force constants don't describe.", "structure": {"host": {"cell_in_Å": {"r²SCAN": {"a": 4.354}, "HSE06": {"a": 4.344}, "PBEsol": {"a": 4.358}}, "sites_in_r²SCAN": [["Si", "4a", 0.0, 0.0, 0.0], ["C", "4c", 0.25, 0.25, 0.25]], "starting_structure": "a measured one from the Crystallography Open Database"}}, "notes": ["VASP prints its BRMIX warning once in a charged cell's first, rough run, since that starts from neutral atoms' density. That one is harmless."], "run_times": ["r²SCAN relaxation in VASP (64 atoms): 777 s on 32 vCPUs (Intel Xeon)."]}